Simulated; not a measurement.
{"formula": "RbTiO(AsO4)", "space_group": "Pna2_1", "property": "relaxed structure and ground state", "method": {"name": "PBEsol", "program": "dft", "in_general": "The crystal is relaxed with density functional theory in a plane-wave PAW code, using PBEsol, a GGA functional, with spin. DFT starts from a learned potential's guess (PET-MAD or PET-OMat) where that lies near the starting structure, and from the starting structure too where the guess goes far. A few collinear magnetic orders are tried wherever a moment survives, and the relaxation keeps the starting symmetry unless such an order lowers it. All this is at 0 K, for perfectly ordered crystals, without zero-point energy, spin–orbit coupling, a Hubbard U or long-range dispersion forces."}, "values": {"volume_Å3_per_atom": 14.9, "density_g_per_cm3": 4.02, "formation_energy_eV_per_atom": -2.202, "band_gap_eV": 3.21, "least_direct_gap_eV": 3.21, "magnetic_order": "none"}, "structure": {"cell": {"a": 13.26, "b": 6.679, "c": 10.767}, "sites": [["Rb", "4a", 0.1105, 0.193, 0], ["Rb", "4a", 0.1204, 0.7809, 0.2496], ["Ti", "4a", 0.1278, 0.5048, 0.5651], ["Ti", "4a", 0.2469, 0.7645, 0.816], ["As", "4a", 0.0008, 0.3321, 0.3105], ["As", "4a", 0.1795, 0.0072, 0.558], ["O", "4a", 0.0096, 0.5347, 0.6762], ["O", "4a", 0.013, 0.4961, 0.4276], ["O", "4a", 0.1007, 0.8214, 0.8333], ["O", "4a", 0.1053, 0.1872, 0.2891], ["O", "4a", 0.1065, 0.2082, 0.5903], ["O", "4a", 0.1083, 0.8046, 0.5218], ["O", "4a", 0.2175, 0.5646, 0.6805], ["O", "4a", 0.2173, 0.4488, 0.4315], ["O", "4a", 0.241, 0.542, 0.9346], ["O", "4a", 0.2425, 0.4634, 0.1804]], "relaxed_in": "PBEsol", "starting_structure": "a measured one from the Crystallography Open Database", "before_relaxation": {"space_group": "Pna2_1", "cell": {"a": 13.26, "b": 6.677, "c": 10.766}, "sites": [["Rb", "4a", 0.1092, 0.1936, 0], ["Rb", "4a", 0.1171, 0.7824, 0.2474], ["Ti", "4a", 0.126, 0.5053, 0.5757], ["Ti", "4a", 0.2487, 0.7699, 0.8263], ["As", "4a", 0.0003, 0.3284, 0.3188], ["As", "4a", 0.1797, 0.005, 0.5642], ["O", "4a", 0.0106, 0.539, 0.686], ["O", "4a", 0.0122, 0.489, 0.4349], ["O", "4a", 0.1, 0.8235, 0.8382], ["O", "4a", 0.1052, 0.1877, 0.2965], ["O", "4a", 0.107, 0.2036, 0.5959], ["O", "4a", 0.1102, 0.8031, 0.5286], ["O", "4a", 0.2176, 0.5566, 0.6853], ["O", "4a", 0.2187, 0.4524, 0.4357], ["O", "4a", 0.2412, 0.5448, 0.9424], ["O", "4a", 0.2429, 0.459, 0.1844]]}}, "measured": ["Measured at 295 K: a = 13.260 Å, b = 6.677 Å and c = 10.766 Å (Nordborg et al., Acta Crystallographica C, 2000; COD 2010745). The relaxed volume is the same. In the measured cell, the relaxed fractional coordinates put every atom within 0.10 Å of its measured place."], "notes_on_the_results": {"notes": ["Relaxed RbTiO(AsO₄): space group Pna2_1, 64 atoms in the primitive cell, 14.90 Å³ per atom, 4.02 g/cm³", "Neighbours: Rb1 and Rb2 have 9 O at 2.75 to 3.46 Å [more O from 3.81 Å]. Ti1 and Ti2 have 6 O at 1.77 to 2.12 Å [TiO₆ octahedron, uneven bonds, angles 77 to 103°]. As1 and As2 have 4 O at 1.68 to 1.71 Å [AsO₄ tetrahedron, angles 104 to 114°]. O1, O2, O6 and O9 have 1 As at 1.68 to 1.71 Å, 1 Ti at 1.96 to 2.12 Å (As–O–Ti 126 to 131°) and 2 Rb at 2.76 to 3.22 Å. O3 has 1 As at 1.71 Å, 1 Ti at 1.98 Å (As–O–Ti 130°) and 1 Rb at 3.07 Å. O4 and O10 have 1 As at 1.70 to 1.71 Å, 1 Ti at 1.98 to 2.05 Å (As–O–Ti 128 to 130°) and 2 Rb (1 at 2.75 to 2.77 and 1 at 3.11 to 3.18 Å). O5 has 1 As at 1.69 Å, 1 Ti at 2.02 Å (As–O–Ti 132°) and 1 Rb at 3.46 Å. O7 has 2 Ti at 1.77 and 2.02 Å (142° apart) and 2 Rb at 2.96 and 3.12 Å. O8 has 2 Ti at 1.81 and 1.90 Å (145° apart) and 2 Rb at 2.90 and 3.23 Å. The shortest Rb–As distance is 3.45 Å, Ti–Ti 3.54 Å, Rb–Ti 3.75 Å and Rb–Rb 3.85 Å.", "Formation energy: −2.202 eV per atom, from bcc Rb (space group Im-3m), ω-Ti (space group P6/mmm; PBEsol puts this form 14 meV per atom lower than hcp Ti), grey As (space group R-3m) and O₂ molecules.", "Magnetism: no moments survive from a start with parallel spins.", "Band gap (PBEsol): 3.21 eV, direct, at Γ."]}, "run_times": {"this_calculation": ["The learned potential PET-MAD, first guess at the structure, which DFT may not use (64 atoms): 22 s on 4 vCPUs (AMD EPYC).", "PBEsol single point, 2 runs (64 atoms): 45 s (54 k-points) and 76 s (12 k-points, spin-polarised) on 16 vCPUs (Intel Xeon).", "PBEsol relaxation (64 atoms, 12 k-points, 8 steps): 58 s on 16 vCPUs (Intel Xeon).", "PBEsol single point with band energies, 2 runs (64 atoms, 12 k-points): 35 s (bands at 15 k-points) and 57 s (bands at 39 k-points) on 16 vCPUs (Intel Xeon).", "Together these used 74 vCPU-minutes."]}}